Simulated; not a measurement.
{"formula": "Bi2O3", "space_group": "Pccn", "property": "self-trapping of a carrier as a small polaron", "of": {"carrier": "hole"}, "method": {"name": "r²SCAN supercell at one k-point, searched from several distortions in PBEsol, with the carrier's self-interaction avoided by taking its energy from an orbital of the distorted, neutral cell and its forces from a run with a twentieth of it, and corrected for the cell's size", "program": "VASP 6.6.1, with our DFT code for the permittivities, and pydefect 0.10.1 for the correction", "known_error": "In 34 cases in oxides and halides, of which only three were free holes, it agreed with measurement on whether a carrier traps itself."}, "notes": ["The supercell has 80 atoms, and its images lie 11.2 Å apart. In that cell, at one mean-value k-point, away from Γ, VASP relaxed five starting distortions with PBEsol, and then with r²SCAN the two lowest that stayed localised. In r²SCAN, at that k-point, the undistorted cell's highest filled orbital is 70% on O and 30% on Bi, counting only what lies within spheres about the atoms. The hole's level is the energy of the highest filled orbital of the distorted, neutral cell.", "The values leave out spin–orbit coupling."], "caution": "Some of these results are doubtful; see the notes after them.", "values": {"trapping_energy_eV": null}, "structure": {"cell": {"a": 5.118, "b": 12.689, "c": 5.602}, "sites": [["Bi", "8e", 0.0418, 0.1261, 0.1823], ["O", "4c", 0.25, 0.25, 0.4902], ["O", "8e", 0.1256, 0.0575, 0.8343]], "relaxed_in": "r²SCAN", "starting_structure": "a measured one from the Crystallography Open Database"}, "ground_state": {"method": "r²SCAN", "program": "our DFT code", "energy_above_hull_meV_per_atom": 0, "magnetic_order": "none"}, "notes_on_the_results": {"notes": ["The numbers below aren't settled, and the hole may not be trapped at all, since it is spread over many atoms, and bound only by the correction for the cell's size.", "The hole traps itself, and gains 0.24 eV over a free one at the valence-band top. Its level lies 0.92 eV above that edge, and the distortion costs 0.68 eV of that.", "21% of its orbital is on one Bi, with 54% in all on four O nearby. The Bi's 5 bonds to O, of 2.11 to 2.54 Å, shorten by between 0.02 and 0.17 Å.", "These energies already include pydefect's correction for the cell's small size, mostly for the ions' polarisation beyond it. It lowers the hole's energy by 0.27 eV and deepens its level by 0.53 eV, but those parts depend on the supercell, and only the totals belong to the crystal. The correction uses a high-frequency permittivity of 4.6 to 5.5 by axis, and a static permittivity of 15 to 63 by axis.", "Other starting structures left the hole on a pair of O that were 2.80 Å apart, 0.01 eV higher (too little to tell which is truly lower).", "Hopping barrier: not settled, since at a hop's midpoint the carrier spreads too far for this cell to show whether it is still bound.", "Another form of this crystal is 3 meV per atom lower, so this one may be unstable to a distortion that this supercell can't hold.", "The remaining notes are on the crystal's structure and ground state.", "Without spin–orbit coupling, a wide gap in r²SCAN of an oxide of Bi is typically within about 10% of the measured edge of absorption."]}, "run_times": {"this_property": ["Our DFT code, r²SCAN single point (20 atoms, 24 k-points): 14 s on 4 vCPUs (AMD EPYC).", "Our DFT code, r²SCAN DFPT Γ-point phonons, permittivity and Born charges with their ground state (20 atoms, 48 k-points, further k-points of its own for the field's response): 1.7 min on 16 vCPUs (AMD EPYC).", "Our DFT code, r²SCAN DFPT Γ-point phonons with their ground state (20 atoms, 168 k-points): 2.4 min on 16 vCPUs (AMD EPYC).", "pydefect, finite-size charge corrections, 10 runs: 2 to 9 s each on 4 vCPUs (Intel Xeon), summing to 40 s."]}}